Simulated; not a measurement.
{"film": "amorphous In–Hf–Zn oxide (In:Hf:Zn = 3:1:2)", "defect": "one added H", "series": "Added H atoms in amorphous In–Hf–Zn oxide (In:Hf:Zn = 3:1:2), from site to site", "method": "Plane-wave PAW DFT in our DFT code, at the one k-point (¼, ¼, ¼) and at the film's own fixed lattice. r²SCAN found the structures, with the middle of a smooth cutoff at 330 eV in the searches and then at 540 eV. HSE06, DD-PBE0 and HISS are single points at those structures, at 510 eV. DD-PBE0 has 1/ε∞ = 0.251 of exact exchange, by the film's calculated ε∞, and HISS is a double range-separated hybrid. An even number of electrons was relaxed without spin, and then tested for a lower magnetic state in r²SCAN, but in the hybrids only at saddles with a narrow gap. \"HSE06, relaxed\" is no single point, but has each structure converged again in HSE06. At each charge DFT relaxed starting structures about the site, and for a full shell that stayed there a learned potential proposed more. The lowest form at the site was taken, which needn't be the lowest in the cell. Where hops were searched, it then settled, step by step, into any lower minimum that it reaches with its electrons kept, either over less than 0.2 eV or, if that minimum is no hop away, by a way no higher than its lowest hop. Values are for the settled form unless they say otherwise. H was searched throughout one sphere, of radius 3.5 Å about an O, so its forms lie at different places. At +1 it's a hydroxyl. At −1 it was searched as H⁻ on metal, and separately as a hydroxyl beside two electrons that metals trap within 4.2 Å of the H, and a level takes the lower of those in each method unless it says otherwise. That second search mostly began by drawing two metals together as the O between them made way, or by making room for a lone pair on any Sn, Sb or Ge. It had no learned potential, hops or settling, so how fast its form arises is unknown, and charge 0 wasn't started from it. A formation energy has the Fermi level at the conduction edge, counts O from ½O₂ and H from ½H₂ at rest, and has Kumagai and Oba's correction for a charge's images. A level (q/q′) is the Fermi level at which those charges tie. Levels are counted from the same method's conduction edge in the perfect cell, with its atoms at rest, so a negative one is in the gap and a positive one in the band. That edge is at Γ, from a 2×2×2 mesh. Electrons that spread over more than a quarter of the atoms are the band's, and give no value. Atoms' shares and charges, lengths and harmonic wavenumbers are r²SCAN's. A free energy adds the ideal gas and three modes for each atom that comes or goes, and no other change in the film's vibrations or edges. To see whether the glass itself had relaxed, each full shell's form was undone, with any missing O put back in the best of up to 25 holes. A form one hop away wasn't, and may include such a gain. It's the end of one of the lowest few hops, and others may end lower. A metal counts as bonded to O and to H within 2.65 and 2.45 Å for In, 2.75 and 2.45 Å for Hf and 2.5 and 2.25 Å for Zn. A bond to O is broken or made if it passes that by 0.15 Å on both sides. Coordinates are in Å from the O, the vacant site, the H or the middle of two H.", "film's_making": "The film is modelled by 6 cubic and periodic cells of 145 atoms, with no surface and no hydrogen of their own. They're fully oxidised (In at +3, Hf at +4, Zn at +2), so no cation dopes them, and they have no carriers. A learned potential cooled each from a melt, at 30 K/ps from 1,900 to 700 K, at no pressure. Its cations began mixed at random, and cells so small can't show whether they would separate. 1 more of this film's cells was dropped for beginning to crystallise. r²SCAN relaxed the cells to zero pressure, though a cube keeps a shear stress, mostly of 1 to 2 GPa, and aged them: it put a vacancy (neutral, and +2) or a proton at each O, or a hydride beside each metal atom, relaxed, undid that and relaxed again, and kept forms that were over 0.04 eV lower with no O–O or metal–metal bond. A wider search can still find lower ones. A sputtered or ALD film isn't made so, and its structure may differ.", "known_errors": "A random sample of defects was repeated, across some tens of amorphous oxides of In or Sn with various other cations. At the same structures, 34 r²SCAN levels differed in VASP by 0.03 eV, and 70 formation energies by 0.05 (root mean squares; 2 and 4% of the gap). From each method's conduction edge, 136 levels lay on average 0.53 eV higher in r²SCAN than in the RPA with G₀W₀'s edge, and 0.38 higher in HSE06 (20 and 14% of G₀W₀'s gap). DD-PBE0's and HISS's differed from the RPA's by 2 and 4% of it (root mean squares), though their gaps are 19 and 23% wider. None of those was a one-electron level, or that of a hydroxyl's own search. At 16 sites in ten oxides with other cations than In, Ga and Zn, about 50% more starts were added to r²SCAN's search for a hydroxyl at −1. Fourteen kept their energy within 0.05 eV. One came out 0.09 eV higher, and one 0.74 lower, which lowers its level by about a third of r²SCAN's gap. The following tests are of the same methods in amorphous In–Ga–Zn oxides. At 34 sites r²SCAN's search was repeated with twice the effort and another seed. Of their 60 forms, 49 kept their energy within 0.05 eV. Seven came out lower, by up to 0.4 eV (about 30% of r²SCAN's gap), and four higher, by up to 0.75. Forms in five compositions were relaxed again in cells eight times as large, in r²SCAN at the lower cutoff and with no new search. Some bare vacancies then gave their electrons to the band, and fell by 0.4 to 1.5 eV (30% of r²SCAN's gap or more), so the small cell can hold forms that a film wouldn't. They were all three neutral ones whose filled level lay within 0.3 eV of the conduction edge, three of 13 from there to 0.7, and seven of nine at +1 within 0.6, but none of 13 deeper forms. With electrons kept at the defect, 39 levels moved by 0.05 eV (root mean square; 4% of that gap), and 81 formation energies by 0.06, but 20 others, in which more than five atoms move over 0.5 Å, by 0.18 (15%). Those tests were made before the hydroxyl was searched at −1. With about twice the starts its energy stayed within 0.05 eV at 17 of 24 sites, fell at six, by up to 0.3 eV (about 25% of r²SCAN's gap), and rose at one, by 0.4. A site then also starts from the whole cell's other minima, which lowered about one in eight, by a median of 0.3 eV and up to 1.2. Others may be missed by as much. In cells eight times as large, 20 forms with two electrons trapped beside one H were relaxed again too. Five of the nine whose filled level lay over r²SCAN's conduction edge or within 0.3 eV of it gave them to the band, but none of 11 deeper ones. With their electrons kept, their levels moved by 0.05 eV (root mean square; 3% of r²SCAN's gap). With the hydroxyl, 13 r²SCAN levels differed in VASP by 0.02 eV (2% of the gap), and 11 lay on average 0.57 eV over the RPA's, HSE06's 0.36 over, DD-PBE0's 0.04 under and HISS's 0.06 over (19, 12, 1 and 2% of G₀W₀'s gap). The correction for images puts its whole charge at the H, which by a model of two point charges lowers its level by about 0.02 eV.", "lab_check": "Nothing that this method gives for defects in this film has been checked against measurements. Against six measured amorphous oxides with Sn or Mg, HSE06's gaps were on average 31% too narrow, and HISS's and DD-PBE0's 12 and 15% off (root mean squares). What follows is of the same method in oxides of In, Ga and Zn alone. We found no measured thermodynamic level or formation energy of this defect in an amorphous film, so those and their trends with composition are unchecked. r²SCAN and HSE06 make H a shallow donor in crystalline ZnO, In₂O₃ and β-Ga₂O₃, as H or muonium is observed to be, while DD-PBE0 and HISS put its (+1/−1) level 0.3 eV under β-Ga₂O₃'s conduction edge. In dense amorphous InGaZnO₄ each method makes the lowest H⁺ stabler than the lowest H⁻ up to the conduction edge, in all eight cells, and in HSE06 no neutral atom was stable at any of 58 sites, as measured carriers and muons imply. A hydroxyl beside two trapped electrons, which was searched after that check, is stabler than the cell's lowest H⁺ at the edge in one of them in DD-PBE0 and HISS, and in none in r²SCAN or HSE06. With no bar set, H⁻'s filled level there (at the 50 or so sites where it stood out from the valence band) was on average 27% shallower in HSE06 than a measured state that grows with H but may be OH's, and 3 to 6% deeper in HISS and DD-PBE0. Five of hydrogen's harmonic wavenumbers in crystalline ZnO and In₂O₃ were 5.3% from measured ones in r²SCAN (root mean square, with the stretches' anharmonicity taken out), which just misses our bar of 5%. HSE06's gap of amorphous InGaZnO₄ is 21% under measured ones, and DD-PBE0's and HISS's are 8 to 9% over.", "cell": {"atoms": "In30 Hf10 Zn20 O85", "side_Å": 12.2, "film's_density_g/cm³": 7.16}, "site": "cell 1, site 98, an O that was chosen at random, apart from its cell's others", "cell's_gap_eV": {"r²SCAN": 1.52, "HSE06": 2.61, "DD-PBE0": 3.32, "HISS": 3.49, "HSE06, relaxed": 2.67}, "calculated_static_permittivity_in_the_correction": 17.2, "charges": [{"charge": "+1", "starting_structures": "63, of which 15 went to another place or bonding", "hydrogen_is": "a hydroxyl", "hydrogen": [{"nearest_O_Å": 1.014, "next_O_Å": 1.58, "between_those_O_Å": 2.59, "nearest_O's_metals": "In at 2.10 Å (6 O), In at 2.14 Å (5 O)", "Bader_charge_e": 0.62}], "from_the_chosen_site_Å": 2.81, "film's_change": {"furthest_move": "O by 0.72 Å", "move_over_0.5_Å": "1 O and 1 In", "bonds_broken": "1 Hf–O and 1 Zn–O", "bonds_made": "1 In–O"}, "atoms_within_3.5_Å_xyz": "H 0.00 0.00 0.00; O 0.31 0.97 -0.01; O -0.39 -1.53 -0.07; In 1.93 0.87 -1.41; In 0.13 1.72 1.94; Zn 0.33 -1.97 1.67; O 0.22 0.58 -2.67; O -2.61 0.14 -0.86; In 0.00 -1.74 -2.14; O 2.04 -1.25 -1.51; O 1.00 -0.40 2.67; In -1.46 1.62 -1.96; In -2.41 -1.62 0.45; O 3.24 0.25 1.01", "H's_wavenumbers_cm⁻¹": [2745, 1300, 1006], "formation_energy_eV": {"r²SCAN": -0.45, "HSE06": -0.28, "DD-PBE0": 0.04, "HISS": 0.05, "HSE06, relaxed": -0.26}, "of_which_the_images'_correction_in_r²SCAN_eV": 0.07, "to_add_for_a_free_energy_eV": {"for its H, against 0.05 bar of H₂": {"100 °C": 0.43}}}, {"charge": "0", "searched_without": "any start from the hydroxyl beside trapped electrons, which with one electron may be a form too, and the lowest", "starting_structures": "2, of which 1 trapped their charge elsewhere in the film and 1 gave electrons to the conduction band", "no_form": "r²SCAN found none here, and the hybrids weren't tried."}, {"charge": "−1", "searched_as": "H⁻ on metal", "starting_structures": "45, of which 6 went to another place or bonding and 6 gave electrons to the conduction band", "hydrogen_is": "H on metal", "hydrogen": [{"nearest_O_Å": 2.463, "its_metals": "In at 1.78 Å (4 O), Zn at 1.96 Å (4 O), In at 2.19 Å (5 O)", "Bader_charge_e": -0.45}], "from_the_chosen_site_Å": 3.36, "film's_change": {"furthest_move": "O by 1.45 Å", "move_over_0.5_Å": "1 O and 1 In", "bonds_broken": "2 In–O and 1 Zn–O", "bonds_made": "2 In–O"}, "atoms_within_3.5_Å_xyz": "H 0.00 0.00 0.00; In 0.40 -0.80 -1.53; Zn -0.15 1.87 -0.57; In -1.22 -0.06 1.82; O -2.10 -1.23 0.38; O -0.76 1.95 1.31; O 1.88 -1.43 1.04; O 1.88 1.88 0.08; O 0.69 1.23 -2.35; Zn 1.14 2.03 1.98; O -1.97 1.94 -1.31; O 0.57 0.31 3.00; O -1.47 -1.07 -2.50; O 2.55 -0.73 -1.74; In -2.94 0.00 -1.21; In 3.21 0.15 0.11; O 0.46 -2.92 -1.47; O -0.39 -2.09 2.66", "H's_wavenumbers_cm⁻¹": [1673, 902, 668], "highest_filled_Kohn–Sham_level_with_over_8%_on_H,_where_near_or_over_the_valence_edge_eV": {"HISS": -3.41}, "formation_energy_eV": {"r²SCAN": 1.23, "HSE06": 1.14, "DD-PBE0": 0.81, "HISS": 0.88, "HSE06, relaxed": 1.11}, "of_which_the_images'_correction_in_r²SCAN_eV": 0.06, "a_lower_form_one_hop_away": {"hop": "from H on metal to a hydroxyl", "barrier_in_r²SCAN_eV": 0.92, "formation_energy_eV": {"r²SCAN": 0.77, "HSE06": 0.57, "DD-PBE0": 0.25, "HISS": 0.34, "HSE06, relaxed": 0.53}}, "to_add_for_a_free_energy_eV": {"for its H, against 0.05 bar of H₂": {"100 °C": 0.32}}}, {"charge": "−1", "searched_as": "a hydroxyl beside two trapped electrons", "starting_structures": "90, of which 24 went to another place or bonding, 29 gave electrons to the conduction band and 4 trapped their charge elsewhere in the film", "hydrogen_is": "a hydroxyl", "hydrogen": [{"nearest_O_Å": 0.987, "next_O_Å": 1.94, "between_those_O_Å": 2.85, "nearest_O's_metals": "In at 2.24 Å (6 O), In at 2.30 Å (6 O), In at 2.32 Å (6 O)", "Bader_charge_e": 0.6}], "trapped_electrons": {"of_the_highest_filled_level": "In with 4 O has 26% (and gains 0.72 e), In with 5 O has 13% (and gains 0.31 e)", "closest_of_those_metals": "In–In at 2.82 Å, against 3.53 in the perfect film"}, "from_the_chosen_site_Å": 2.89, "film's_change": {"furthest_move": "Zn by 1.91 Å", "move_over_0.5_Å": "1 Zn, 3 O and 3 In", "bonds_broken": "3 In–O and 6 Zn–O", "bonds_made": "5 In–O, 1 Hf–O and 3 Zn–O"}, "atoms_within_3.5_Å_xyz": "H 0.00 0.00 0.00; O 0.96 0.18 0.12; O -1.50 -1.21 -0.21; In 1.46 -0.36 -2.00; O -1.75 0.71 1.81; In 1.75 -1.77 1.04; O 1.17 -2.25 -1.03; In 0.21 1.01 2.67; Zn -2.47 1.46 0.23; O 0.43 -1.06 2.65; In -1.66 -1.50 1.95; O -0.27 0.45 -2.93; In 2.16 2.12 0.54; O 0.83 2.98 -0.79; In -0.93 -2.84 -1.41", "H's_wavenumbers_cm⁻¹": [3331, 1019, 841], "trapped_electrons'_Kohn–Sham_level_eV": {"r²SCAN": -0.45, "HSE06": -1.0, "DD-PBE0": -1.68, "HISS": -1.49, "HSE06, relaxed": -1.11}, "formation_energy_eV": {"r²SCAN": 0.48, "HSE06": 0.09, "DD-PBE0": -0.24, "HISS": -0.48, "HSE06, relaxed": 0.06}, "of_which_the_images'_correction_in_r²SCAN_eV": 0.04, "relaxed_at_+1,_in_r²SCAN_at_the_lower_cutoff": {"over_the_form_given_at_+1_eV": 0.34, "film's_furthest_atom_from_its_first_place_Å": 1.57}}], "level_(+1/−1)_from_the_conduction_edge_eV": {"r²SCAN": 0.46, "HSE06": 0.18, "DD-PBE0": -0.14, "HISS": -0.26, "HSE06, relaxed": 0.16}, "that_level_with_each_form_at_−1_eV": {"searched as H⁻ on metal": {"r²SCAN": 0.84, "HSE06": 0.71, "DD-PBE0": 0.39, "HISS": 0.41, "HSE06, relaxed": 0.69}, "searched as a hydroxyl beside two trapped electrons": {"r²SCAN": 0.46, "HSE06": 0.18, "DD-PBE0": -0.14, "HISS": -0.26, "HSE06, relaxed": 0.16}}, "that_level_with_the_lower_forms_one_hop_away_eV": {"r²SCAN": 0.46, "HSE06": 0.18, "DD-PBE0": -0.14, "HISS": -0.26, "HSE06, relaxed": 0.16}, "stable_charge_at_the_conduction_edge,_before_any_hop": {"r²SCAN": "+1", "HSE06": "+1", "DD-PBE0": "−1", "HISS": "−1", "HSE06, relaxed": "+1"}, "those_methods_agree_on_it": false, "notes": ["In the second form at −1, a start whose charge was trapped further off, and so doesn't count as this defect's, lay 0.2 eV lower in the search.", "In the second form at −1, the film doesn't go back once the defect is undone, but in r²SCAN stays 0.25 eV over where it began."], "note_on_the_runs": "A run of rough relaxations has up to four, with the time of all and the steps of the longest.", "run_times": ["rough r²SCAN relaxations of a search, in our DFT code, 58 runs (145 to 146 atoms): 49 to 2,852 s each on 4 vCPUs (AMD EPYC, AMD EPYC 9755, Intel Xeon).", "relaxations with a learned potential, and not DFT, 2 runs (146 atoms): 6 to 7 s each on one shared H100.", "r²SCAN relaxation and single point, in our DFT code, 5 runs (145 to 146 atoms): 229 to 665 s each on 8 vCPUs (AMD EPYC, Intel Xeon).", "single points in HSE06, DD-PBE0, HISS, with the search for lower states, in our DFT code (146 atoms): 942 s on 16 vCPUs (Intel Xeon).", "HSE06 relaxation and single point, in our DFT code, 4 runs (145 to 146 atoms): 22 to 49 s each on one H100.", "r²SCAN force constants by finite differences, in our DFT code, 3 runs (146 atoms): 225 to 455 s each on 8 vCPUs (AMD EPYC, Intel Xeon).", "single points in HSE06, DD-PBE0, HISS, with the search for lower states, in our DFT code, 3 runs (145 to 146 atoms): 41 to 77 s each on one H100.", "the molecule H₂ in each method, in our DFT code (2 atoms): 128 s on 8 vCPUs (AMD EPYC).", "single points in r²SCAN, HSE06, DD-PBE0, HISS, with the search for lower states, in our DFT code (145 atoms): 115 s on one H100.", "single points in HSE06, with the search for lower states, in our DFT code (145 atoms): 39 s on one H100."]}